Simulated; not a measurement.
{"material": "amorphous SiO₂/largely crystalline HfO₂ with an oxide layer of Sm, at 10.9×10¹⁴ cations/cm²", "family": "thinner and thicker dipole layers between amorphous silica and largely crystalline hafnia", "design": {"dopant": "Sm", "codopant": null, "share": 50, "cations": 12}, "added_cations_1e14_per_cm2": {"Sm": 10.88}, "method": "Learned potentials made this structure. NEP89 quenched the two films, and PET-MAD relaxed them, and then, with every mass set to 25 u, melted the middle of the stack at 5000 K, held it at 3200 K for 4.5 ps, cooled it to 1400 K in 9 ps and then to 100 K, and relaxed it. r²SCAN in our DFT code at 500 eV (PAW, Γ point, dipole correction) then relaxed it for up to 12 steps, towards 0.12 eV/Å. Atoms tagged 0 stayed where the potentials put them, and those tagged 2 moved as one body. The undoped stacks' and crystalline oxides' values were calculated beforehand in our DFT code, with the same PAW files. A threshold shift is the vacuum step of a blank, which is the same stack with a layer of HfO₂, less this stack's. The learned potential is poor for open 4f shells, so it melted Y in place of Sm, and only the DFT relaxation tells the two apart. There Sm is trivalent, with its 4f electrons held in the core, so their levels are left out of the gap. The blank's layer has as many cations as this one. What HSE06 adds to the blank is taken from a blank with eight. No cell was tested for whether bonds still join the silica to the hafnia.", "check_against_measurements": "At this dose the method failed its check. With La, Al and Y, mean shifts from the blank were 0.37 V off, where predicting no shift gives 0.29, though the three came out in the measured order. From the stack with no layer, which wasn't the check's zero, they were 0.20 V off. The measured values were interpolated or scaled from other doses, and the other elements and quantities are unchecked at this one. No measured shift was compared for Sm.", "limits": "There is no silicon channel, gate metal or fixed charge, and the layer was put at the interface by hand. The potentials have no explicit long-range electrostatics. PET-MAD's energies favour large dipoles more than r²SCAN's do, so it probably exaggerates differences between layers. The slab's free faces can set its gap. The melt's height is fixed by an assumed volume for each oxide, which the added thickness mostly repeats.", "note": "This is one small glass. Its step scatters from glass to glass by 0.6 to 1.2 V, depending on the layer, so only the mean of many is a prediction. A state's shares are as our DFT code divides it among the atoms, and another division would give other shares.", "caution": "Some of these results are doubtful; see the notes after them.", "zero_of_the_shifts": "The blank only adds HfO₂ to HfO₂, which should shift nothing, yet its vacuum step lies 0.41 ± 0.05 V from that of the stack with no layer, for an unknown cause. So the zero of these shifts is unsure by about that much, and those from the blank were mostly more negative than the measured ones.", "threshold_shift_of_all_cells_V": {"mean": -0.687, "standard_error": 0.083, "cells": 125, "mean_from_the_stack_with_no_layer": -0.275}, "r2SCAN": {"vacuum_step_hafnia_less_silica_eV": 0.003, "slab_gap_eV": 4.135, "highest_filled_state_shares": {"O": 0.96, "Si": 0.0, "Hf": 0.03, "Sm": 0.01}, "lowest_empty_state_shares": {"O": 0.7, "Si": 0.22, "Hf": 0.0, "Sm": 0.07}, "threshold_shift_V": -1.88, "largest_force_left_eV_per_angstrom": 0.548, "dopants": {"Sm": {"effective_coordination_number": 5.43, "oxygen_bond_angstrom": 2.327, "share_of_its_oxygens_on_Si": 0.52, "share_of_its_oxygens_on_Hf": 0.52}}, "Si_O_Si_bridges": 38, "oxygens_on_one_Si": 20, "O_O_bonds": 0}, "structure_from_the_learned_potentials": {"cell_angstrom": [10.5, 10.5, 31.0], "elements": "O O O O O O Si O O O O Si O Si O O O O O O Si Si O O O Si O O Si Si O O Si O O O Si Si O O O Si O Si O Si O O O O O Si Si Si O O Si Si O Si O Si O Si O O O Si O O O Si O O O Hf O O O Hf Hf Hf O O O Hf Hf O O O O O O O O O O O Hf O O Hf O Hf O Hf O O Hf Hf O O Hf O O Hf Hf Hf O O O O O Hf Hf Hf O O O O O O Hf O O O Hf Hf O O Hf Hf O O O O Sm Sm O Sm O O Sm O O Sm Sm Sm Sm O O O O O O O O Sm O O Sm Sm O Sm", "tags": "100011010110110101000100011010111101001101001011100110001101101100100010121122221211212212122221111112212112212121122112222121111212211211122212111111111111111111111111111111", "positions_angstrom": [[10.434, 5.101, 13.119], [0.661, 9.747, 8.324], [6.392, 0.08, 6.06], [7.056, 6.276, 7.949], [2.452, 4.861, 12.775], [6.472, 4.401, 9.676], [3.548, 4.322, 8.571], [7.093, 0.882, 11.551], [1.014, 5.761, 5.701], [2.027, 8.759, 10.437], [3.17, 9.738, 12.628], [2.032, 4.522, 6.0], [3.673, 7.239, 11.707], [6.065, 8.842, 9.942], [0.21, 8.219, 6.206], [8.549, 2.068, 9.632], [8.786, 9.761, 7.049], [3.663, 5.389, 9.769], [6.623, 9.384, 8.474], [3.448, 2.837, 9.218], [7.683, 5.137, 8.88], [3.885, 9.553, 14.167], [4.848, 4.446, 7.602], [6.923, 8.059, 6.124], [3.56, 4.6, 5.348], [10.197, 6.47, 9.731], [5.479, 5.533, 11.768], [0.083, 6.417, 8.113], [1.638, 10.076, 9.606], [8.781, 2.547, 8.074], [9.242, 9.346, 13.025], [5.385, 7.365, 9.699], [3.72, 5.604, 16.701], [2.792, 9.86, 15.309], [0.452, 0.403, 5.946], [0.965, 3.153, 11.466], [10.4, 6.648, 6.503], [6.131, 1.59, 6.627], [0.794, 5.642, 10.634], [5.16, 0.068, 13.883], [1.228, 3.154, 5.551], [1.067, 4.728, 11.974], [7.602, 1.926, 7.186], [0.953, 1.858, 6.512], [9.99, 7.946, 10.31], [5.069, 4.354, 5.995], [8.75, 5.722, 9.934], [4.979, 9.85, 10.48], [5.024, 2.982, 11.548], [2.431, 1.623, 7.122], [10.278, 2.245, 7.566], [0.554, 1.677, 11.955], [8.086, 2.105, 11.23], [3.51, 1.493, 8.314], [5.62, 2.829, 5.675], [5.017, 1.381, 7.78], [2.521, 8.395, 11.932], [6.11, 4.076, 11.236], [8.871, 6.285, 6.016], [4.561, 6.394, 10.649], [0.856, 0.563, 10.695], [7.275, 6.494, 6.358], [4.903, 5.309, 15.63], [7.255, 0.372, 16.534], [2.263, 4.556, 7.612], [8.531, 4.134, 7.942], [7.195, 8.665, 11.103], [10.399, 9.663, 6.879], [6.222, 5.468, 5.603], [3.064, 0.186, 9.123], [4.556, 8.085, 14.249], [7.186, 9.444, 6.938], [7.781, 3.839, 21.22], [4.099, 10.189, 25.639], [2.053, 9.398, 20.363], [9.193, 7.851, 21.522], [9.335, 2.543, 23.638], [7.595, 7.749, 25.594], [7.601, 10.192, 25.642], [5.846, 3.79, 25.222], [5.886, 2.778, 21.447], [7.598, 1.132, 24.117], [2.512, 1.411, 19.92], [7.605, 1.412, 21.951], [4.096, 2.496, 25.589], [9.274, 2.67, 17.95], [4.101, 6.377, 24.116], [9.348, 0.013, 23.828], [3.658, 7.181, 17.185], [4.095, 4.94, 25.647], [2.299, 4.106, 20.048], [2.341, 2.536, 23.637], [0.601, 4.936, 25.652], [9.343, 7.79, 23.636], [5.85, 0.014, 23.825], [5.669, 1.498, 19.822], [7.466, 6.874, 17.816], [4.19, 9.09, 21.647], [2.404, 2.684, 21.504], [7.574, 9.081, 21.712], [0.648, 1.374, 21.915], [5.85, 9.042, 25.214], [5.844, 2.54, 23.634], [4.023, 5.238, 20.188], [7.596, 4.941, 25.651], [9.365, 2.738, 21.595], [7.58, 3.644, 17.923], [0.591, 2.494, 25.592], [9.345, 3.791, 25.226], [5.908, 7.949, 21.46], [5.85, 5.261, 23.832], [4.115, 1.359, 21.963], [7.598, 6.38, 24.122], [4.091, 6.547, 21.944], [5.698, 4.1, 19.844], [2.352, 9.039, 25.214], [0.602, 6.374, 24.119], [0.708, 0.295, 19.853], [2.33, 6.613, 19.929], [2.357, 7.786, 23.63], [7.59, 2.498, 25.594], [4.105, 7.747, 25.587], [9.349, 5.264, 23.839], [2.5, 7.851, 21.527], [4.098, 1.128, 24.114], [0.648, 5.365, 20.233], [0.633, 6.892, 21.957], [0.797, 0.076, 17.9], [3.873, 9.741, 18.31], [0.606, 7.745, 25.586], [7.535, 6.588, 21.917], [2.35, 5.258, 23.829], [9.349, 9.043, 25.219], [2.373, 5.341, 15.784], [9.832, 6.083, 15.715], [0.599, 10.186, 25.645], [8.607, 7.553, 16.35], [4.095, 0.014, 20.171], [4.132, 3.875, 21.748], [2.346, 0.01, 23.826], [0.597, 1.126, 24.119], [2.347, 3.79, 25.222], [6.979, 9.236, 16.58], [5.851, 7.789, 23.63], [7.572, 3.542, 11.78], [8.241, 0.778, 17.796], [10.342, 0.401, 15.164], [5.534, 2.928, 17.942], [5.564, 6.724, 19.807], [2.212, 9.023, 17.193], [9.454, 6.561, 20.007], [5.951, 1.283, 16.639], [5.535, 8.136, 17.987], [1.522, 7.766, 12.993], [10.207, 8.776, 15.819], [4.851, 0.881, 11.846], [3.955, 6.002, 13.808], [10.026, 7.348, 13.674], [7.732, 0.11, 20.135], [9.736, 9.467, 20.378], [8.112, 0.458, 15.118], [5.952, 9.336, 19.807], [0.982, 1.275, 13.433], [9.541, 1.707, 19.815], [10.084, 4.245, 18.91], [0.412, 4.03, 21.712], [10.224, 2.572, 16.176], [7.121, 9.362, 13.763], [7.866, 7.513, 14.54], [9.424, 1.582, 11.969], [7.593, 5.392, 19.513], [9.043, 9.714, 10.964], [3.987, 4.672, 18.013], [0.526, 4.427, 15.178]]}, "structure_after_r2SCAN": {"cell_angstrom": [10.5, 10.5, 31.0], "elements": "O O O O O O Si O O O O Si O Si O O O O O O Si Si O O O Si O O Si Si O O Si O O O Si Si O O O Si O Si O Si O O O O O Si Si Si O O Si Si O Si O Si O Si O O O Si O O O Si O O O Hf O O O Hf Hf Hf O O O Hf Hf O O O O O O O O O O O Hf O O Hf O Hf O Hf O O Hf Hf O O Hf O O Hf Hf Hf O O O O O Hf Hf Hf O O O O O O Hf O O O Hf Hf O O Hf Hf O O O O Sm Sm O Sm O O Sm O O Sm Sm Sm Sm O O O O O O O O Sm O O Sm Sm O Sm", "tags": "100011010110110101000100011010111101001101001011100110001101101100100010121122221211212212122221111112212112212121122112222121111212211211122212111111111111111111111111111111", "positions_angstrom": [[10.282, 4.769, 12.667], [0.661, 9.747, 8.324], [6.392, 0.08, 6.06], [7.056, 6.276, 7.949], [2.327, 4.715, 12.77], [6.484, 4.364, 9.636], [3.548, 4.322, 8.571], [7.104, 0.942, 11.6], [1.014, 5.761, 5.701], [2.059, 8.663, 10.341], [3.037, 9.649, 12.589], [2.032, 4.522, 6.0], [3.717, 7.244, 11.657], [6.034, 8.85, 9.923], [0.21, 8.219, 6.206], [8.545, 2.03, 9.62], [8.786, 9.761, 7.049], [3.686, 5.378, 9.766], [6.623, 9.384, 8.474], [3.448, 2.837, 9.218], [7.683, 5.137, 8.88], [3.766, 9.569, 14.133], [4.848, 4.446, 7.602], [6.923, 8.059, 6.124], [3.56, 4.6, 5.348], [10.235, 6.394, 9.694], [5.611, 5.643, 11.66], [0.083, 6.417, 8.113], [1.672, 10.016, 9.592], [8.781, 2.547, 8.074], [9.363, 9.366, 12.614], [5.324, 7.411, 9.58], [3.97, 5.636, 16.581], [2.653, 9.957, 15.24], [0.452, 0.403, 5.946], [1.129, 3.036, 11.08], [10.4, 6.648, 6.503], [6.131, 1.59, 6.627], [0.914, 5.561, 10.454], [5.013, 0.097, 13.813], [1.228, 3.154, 5.551], [1.093, 4.55, 11.737], [7.602, 1.926, 7.186], [0.953, 1.858, 6.512], [10.016, 7.823, 10.378], [5.069, 4.354, 5.995], [8.769, 5.676, 9.945], [5.002, 9.896, 10.475], [5.03, 3.139, 11.615], [2.431, 1.623, 7.122], [10.278, 2.245, 7.566], [0.649, 1.676, 11.835], [8.128, 2.138, 11.262], [3.51, 1.493, 8.314], [5.62, 2.829, 5.675], [5.017, 1.381, 7.78], [2.461, 8.295, 11.879], [6.168, 4.136, 11.222], [8.871, 6.285, 6.016], [4.593, 6.427, 10.584], [0.874, 0.483, 10.643], [7.275, 6.494, 6.358], [5.239, 5.562, 15.579], [7.685, 0.456, 16.187], [2.263, 4.556, 7.612], [8.531, 4.134, 7.942], [7.2, 8.624, 11.013], [10.399, 9.663, 6.879], [6.222, 5.468, 5.603], [3.064, 0.186, 9.123], [4.401, 8.107, 14.31], [7.186, 9.444, 6.938], [8.124, 3.87, 20.999], [4.485, 10.198, 25.336], [2.371, 9.361, 19.864], [9.575, 7.883, 21.235], [9.722, 2.551, 23.334], [7.982, 7.757, 25.29], [7.987, 10.2, 25.338], [6.233, 3.798, 24.918], [6.261, 2.778, 21.169], [7.984, 1.14, 23.813], [2.913, 1.435, 19.667], [7.98, 1.432, 21.667], [4.483, 2.505, 25.285], [9.676, 2.702, 17.717], [4.488, 6.385, 23.812], [9.735, 0.021, 23.524], [3.775, 7.152, 17.131], [4.482, 4.948, 25.344], [2.66, 4.129, 19.821], [2.728, 2.544, 23.333], [0.988, 4.944, 25.348], [9.73, 7.798, 23.333], [6.237, 0.022, 23.521], [6.042, 1.491, 19.514], [7.894, 6.96, 17.464], [4.524, 9.117, 21.284], [2.819, 2.711, 21.24], [7.927, 9.071, 21.392], [1.042, 1.397, 21.624], [6.237, 9.05, 24.91], [6.23, 2.548, 23.33], [4.408, 5.246, 19.932], [7.983, 4.949, 25.348], [9.712, 2.808, 21.324], [7.968, 3.645, 17.628], [0.978, 2.502, 25.289], [9.732, 3.799, 24.923], [6.268, 7.952, 21.131], [6.236, 5.269, 23.528], [4.524, 1.377, 21.667], [7.984, 6.388, 23.818], [4.454, 6.588, 21.64], [6.064, 4.097, 19.579], [2.738, 9.047, 24.911], [0.988, 6.382, 23.816], [1.072, 0.429, 19.659], [2.701, 6.63, 19.651], [2.744, 7.794, 23.326], [7.977, 2.506, 25.291], [4.492, 7.755, 25.284], [9.736, 5.272, 23.536], [2.862, 7.897, 21.203], [4.484, 1.136, 23.811], [1.028, 5.402, 20.008], [1.019, 6.909, 21.674], [1.067, 0.447, 17.687], [4.23, 9.853, 17.951], [0.993, 7.753, 25.283], [7.918, 6.6, 21.58], [2.736, 5.266, 23.526], [9.735, 9.051, 24.916], [2.716, 5.283, 15.585], [10.085, 6.251, 15.104], [0.986, 10.194, 25.342], [8.94, 7.658, 15.968], [4.487, 0.028, 19.791], [4.522, 3.903, 21.501], [2.733, 0.018, 23.522], [0.984, 1.134, 23.815], [2.734, 3.798, 24.918], [7.304, 9.338, 16.162], [6.237, 7.797, 23.326], [7.618, 3.594, 11.76], [8.62, 0.839, 17.474], [10.93, 0.468, 15.334], [5.855, 2.919, 17.612], [5.921, 6.718, 19.483], [2.289, 8.916, 17.303], [9.908, 6.676, 19.687], [6.382, 1.371, 16.147], [5.824, 8.124, 17.555], [1.459, 7.551, 12.841], [10.49, 8.874, 16.198], [4.619, 0.991, 11.831], [4.052, 5.973, 13.731], [9.742, 7.109, 12.822], [8.106, 0.119, 19.79], [10.174, 9.523, 20.172], [8.593, 0.561, 14.82], [6.284, 9.304, 19.463], [1.251, 1.434, 13.27], [9.889, 1.755, 19.572], [10.412, 4.285, 18.733], [0.773, 4.073, 21.479], [10.612, 2.701, 15.988], [7.271, 9.606, 13.562], [7.999, 7.619, 14.182], [9.52, 1.674, 11.914], [8.009, 5.438, 19.19], [9.045, 9.831, 10.617], [4.25, 4.637, 17.811], [0.79, 4.479, 14.755]]}, "notes_on_the_results": {"known_limit": "Where our DFT code holds a lanthanide's 4f shell in the core, it uses pslibrary's PAW files with an added f projector. That projector was set by agreement with VASP, so a repeat in VASP isn't wholly independent. "}, "run_times": ["melt and quench of 2 cells with the learned potential PET-MAD, 64 runs (174 atoms): 2,109 to 6,602 s each on 4 vCPUs (AMD EPYC, Intel Xeon).", "r²SCAN relaxation in our DFT code, 126 runs (174 atoms): 210 to 1,578 s each on 16 vCPUs (AMD EPYC, Intel Xeon).", "HSE06 single point in our DFT code, 4 runs (174 atoms): 785 to 1,140 s each on 16 vCPUs (AMD EPYC, Intel Xeon)."]}